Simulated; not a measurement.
{"formula": "Pu(HF2)F2", "space_group": "Cmcm", "property": "relaxed structure and formation energy", "method": {"name": "r²SCAN+U (U = 1 eV on Pu)", "program": "dft", "known_error": "On 18 oxides and halides of Np and Pu in our tests, each left out of the fit of its elements' energies, it missed measured formation enthalpies by 0.04 eV per atom on average, but, partly against estimated enthalpies, it put some halides 0.05 to 0.27 too low."}, "notes": ["A learned potential took the relaxation's first steps, and DFT finished it. No distortion of lower symmetry was looked for, except any that an order of spins or orbitals brings, so the crystal may be unstable against one.", "The values with spin–orbit coupling rest on a further run, with no atom moved and the spins started along c. All the others leave it out.", "The hull is built from a list of measured and predicted phases of these elements, in the same method. Most of those were relaxed by a learned potential and then loosely by DFT, which in a few left the potential's cell as it was.", "The energies of the metals with a U, and of O₂, F₂ and Cl₂, each have a shift that is fitted to measured formation enthalpies.", "The density takes Pu's mass number as 244.", "A label such as F1 counts that element's sites, in the structure's order.", "The formation energy is relative to Pu's fitted energy, H₂ molecules and F₂'s fitted energy.", "Our list of phases has no other structure of this formula, so none was compared.", "The moments on plutonium are the spins alone, without the orbital moment, which opposes the spin and is usually as large or larger. The real moments on plutonium, and their order, may be quite different, or they may vanish. With five 5f electrons plutonium's real moment is about 1 μB at most, and with six it is zero, so a larger spin here doesn't mean a larger real moment.", "Plutonium has no stable isotope, so this crystal is radioactive.", "Its gap is called direct or indirect in the zone of the magnetic cell, which is twice as large as the crystal's primitive cell and folds its bands.", "The formation energy isn't corrected for spin–orbit coupling.", "In our tests on NpO₂ and PuO₂, the gap in r²SCAN+U was 0.9 to 1.4 eV too narrow (against the measured gaps in McCleskey et al., J. Appl. Phys. 113, 013515, 2013).", "r²SCAN+U can choose the wrong magnetic order, or give one to a crystal that really has none."], "caution": "Some of these results are doubtful; see the notes after them.", "values": {"formation_energy_eV_per_atom": -3.317, "energy_above_hull_meV_per_atom": 54, "band_gap_eV": 1.66, "gap_is_direct": false, "least_direct_gap_eV": 1.67, "density_g_per_cm3": 6.36, "volume_Å3_per_atom": 13.96, "magnetic_order": "antiferromagnetic", "kind_of_order_is_decided_in_this_method": true, "net_moment_μB_per_formula_unit": 0.0, "band_gap_with_spin_orbit_eV": 1.65, "dimensions_of_bonding": 3, "is_polar": false, "nearest_neighbours_Å": {"H–F": 1.1, "Pu–F": 2.3}, "neighbours": {"Pu": "9 F at 2.30 to 2.59 Å", "H": "2 F at 1.10 and 1.17 Å (180° apart)", "F1": "1 H at 1.10 Å and 1 Pu at 2.30 Å", "F2": "1 H at 1.17 Å and 2 Pu at 2.59 Å (Pu–F–Pu 95°)", "F3": "3 Pu (2 at 2.40 and 1 at 2.45 Å)"}, "shortest_distances_of_other_pairs_Å": {"Pu–Pu": 3.83}, "lowest_mixture_of_other_formulas": [{"formula": "PuF3", "space_group": "P6_3cm", "share_of_atoms": 0.667, "formation_energy_eV_per_atom": -4.229, "structure_is_by_analogy": true}, {"formula": "HF", "space_group": "Cmc2_1", "share_of_atoms": 0.333, "formation_energy_eV_per_atom": -1.657, "structure_is_from": "our own calculations"}], "energy_above_that_mixture_meV_per_atom": 54}, "structure": {"cell": {"a": 3.829, "b": 12.618, "c": 6.936}, "sites": [["Pu", "4c", 0, 0.219, 0.25], ["H", "4c", 0, 0.9496, 0.25], ["F", "4c", 0, 0.0366, 0.25], ["F", "4c", 0, 0.857, 0.25], ["F", "8f", 0, 0.3183, 0.5531]], "relaxed_in": "r²SCAN+U (U = 1 eV on Pu)", "before_relaxation": {"source": "a calculated one from the Alexandria database", "space_group": "P2_1/m", "cell": {"a": 3.864, "b": 6.994, "c": 6.517, "beta": 103.77}, "sites": [["Pu", "2e", 0.2276, 0.25, 0.4445], ["H", "2e", 0.9572, 0.25, 0.9057], ["F", "2e", 0.0795, 0.25, 0.0823], ["F", "2e", 0.8455, 0.25, 0.7251], ["F", "4f", 0.3033, 0.5534, 0.6321]]}}, "notes_on_the_results": {"notes": ["The crystal's relaxation began in space group P2_1/m with 12 atoms in the primitive cell, and ended within 0.03 Å of the higher symmetry of space group Cmcm.", "Through its 9 F, Pu shares faces with 2 Pu, and edges with 4 Pu.", "Occupations of the f shells' natural orbitals, out of 1 for each spin, with U = 1 eV on Pu: Pu, majority 0.99 × 5, 0.05, 0.03 and minority 0.04, 0.03, 0.02 × 4, 0.01. These 5f orbitals are found without spin–orbit coupling, which would mix them, so the real states are combinations of them.", "The electrons with a U may settle in several states, and this is the lowest that a search found in this cell."]}, "run_times": {"relaxation_and_ground_state": ["The learned potential PET-OMat, first guess at the structure, which DFT may not use (12 atoms): 12 s on 4 vCPUs (AMD EPYC).", "r²SCAN+U single point, 13 runs (spin-polarised): from 26 s (24 atoms, 3×3×3 k-mesh, light settings) to 76 s (12 atoms, 60 k-points) on 4 vCPUs (Intel Xeon), summing to 11 min.", "r²SCAN+U single point, 6 runs (24 atoms, spin-polarised): from 13 s (30 k-points, light settings) to 63 s (120 k-points) on 16 vCPUs (Intel Xeon), summing to 2.7 min.", "r²SCAN+U search for the lowest filling of the orbitals, 2 runs (spin-polarised, light settings): 28 s (12 atoms, 20 k-points) and 36 s (24 atoms, 12 k-points) on 4 vCPUs (Intel Xeon).", "r²SCAN+U relaxation, 5 runs (spin-polarised): from 54 s (12 atoms, 240 k-points, 2 steps) to 4.8 min (12 atoms, 60 k-points, 19 steps) on 16 vCPUs (Intel Xeon), summing to 16 min.", "r²SCAN+U single point with band energies, 3 runs (24 atoms, spin-polarised): from 25 s (3×3×3 k-mesh, bands at 14 k-points) to 70 s (120 k-points, bands at 78 k-points) on 16 vCPUs (Intel Xeon), summing to 2.3 min.", "r²SCAN+U+SOC single point with band energies (24 atoms, 3×3×3 k-mesh, bands at 14 k-points): 3.0 min on 16 vCPUs (Intel Xeon).", "Together these used 7.2 vCPU-hours."]}}